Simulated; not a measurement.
{"formula": "MoO3", "space_group": "P2_1/m", "property": "point defect", "of": {"defect": "Nb on Mo's site"}, "method": {"name": "HSE06 supercell at one k-point, with the atoms relaxed from where r²SCAN+rVV10 left them after a search in PBEsol, and corrected for its size, with r²SCAN+rVV10's changes of energy in a larger supercell of 144 atoms", "program": "VASP 6.6.1, with our DFT code for the band gap and the permittivities, and pydefect 0.10.1 for the correction", "known_error": "Only two deep acceptors' levels were checked, which were 0.06 and 0.13 eV deeper than measured; those tests had no larger supercell and no relaxation in the hybrid."}, "notes": ["Charges from +3 to −1 were calculated, in a supercell of 72 atoms whose images lie 9.6 Å apart. There, at one mean-value k-point, away from Γ, VASP relaxed 23 defect structures with PBEsol, and then, with r²SCAN+rVV10, the best at each charge that the defect held. A relaxation stops, often at its first step in the second functional, once it is predicted to gain under 4 meV more in the first or 8 meV in the second, and that gain is counted. One that runs out of steps may have up to 50 meV left. The size correction (after Kumagai and Oba) uses a static permittivity of 6 to 29 by axis.", "Where Nb has a partly filled d or f shell, its levels are less sure, since its starting structures and spins are r²SCAN's, and a hybrid too can misplace such a shell.", "Only the nearest neighbours are listed, so longer bonds may be left out.", "In such a compound of Mo, HSE06's gap may be too wide as well as too narrow, and the levels' depths err with it.", "The remaining notes are on the crystal's structure and ground state.", "The gap in r²SCAN+rVV10 is typically 20 to 30% too narrow, by our tests."], "caution": "Some of these results are doubtful; see the notes after them.", "values": {"host_band_gap_eV": 3.54, "stable_charges": null, "transition_levels": [{"charges": "+2/-1", "above_valence_band_eV": null, "below_conduction_band_eV": null}]}, "structure": {"cell": {"a": 3.906, "b": 3.677, "c": 7.076, "beta": 103.56}, "sites": [["Mo", "2e", 0.1672, 0.25, 0.2102], ["O", "2e", 0.2275, 0.25, 0.4517], ["O", "2e", 0.5961, 0.25, 0.1778], ["O", "2e", 0.9438, 0.25, 0.8674]], "relaxed_in": "r²SCAN+rVV10", "starting_structure": "a calculated one from the Materials Project"}, "ground_state": {"method": "r²SCAN+rVV10", "program": "our DFT code", "energy_above_hull_meV_per_atom": 24, "magnetic_order": "none"}, "notes_on_the_results": {"notes": ["VASP then relaxed the perfect cell and five of the defect's structures in HSE06, on the same lattice but without dispersion forces. The perfect cell's atoms moved by up to 0.05 Å, which gained 0.55 eV, and the defect's structures were given the same moves beforehand. The valence-band top is the perfect cell's highest level, moved by r²SCAN's step from its k-point to the true top. The gap of 3.54 eV is HSE06's by our DFT code on r²SCAN's structure, plus the 0.26 eV by which relaxing widened it at the cell's k-point.", "The study in r²SCAN has these doubts. The closed shell at a charge of +1 came out unstable beside a stable open one, from whose structure it wasn't started. So a lower form or spin of it may have been missed, and its energy and levels aren't settled. That charge may be the lowest in mid-gap, so the energy there isn't settled. The hybrid started only from its structures, so a level beside a charge of +1 isn't settled here either.", "With r²SCAN+rVV10, VASP also relaxed the states that are stable or nearly so in a larger supercell, of 144 atoms whose images lie 12.2 Å apart, and corrected them likewise. That changed their energies by −0.35 eV at +3, −0.29 eV at +2, +0.03 eV at +1, +0.01 eV at 0 and 0.00 eV at −1. HSE06 wasn't run in that cell, and its energies at those charges are given the same changes.", "As the Fermi level rises through the gap, the defect's charge seems to go from +2 to −1. (+2/−1) isn't settled, and came out 1.46 eV above the valence-band top and 2.09 eV below the conduction-band bottom. It takes more than one electron at once (negative U), and there the charge +1 lies 0.11 eV higher and 0 lies 0.13 eV higher.", "Counting from the valence-band top, the study from r²SCAN+rVV10's energies, in HSE06's gap of 3.28 eV on r²SCAN's structure, has (+2/−1) at 1.25 eV. Not all of that study's levels are settled.", "At a charge of −1, it has 4 O at 1.73 to 2.03 Å, where Mo had 4 O at 1.65 to 1.93 Å. At a charge of +2, with one unpaired electron and 91% of the atoms' spin on two O, it has 6 O at 1.82 to 2.18 Å, where Mo had 4 O at 1.65 to 1.93 Å, and lies 0.6 Å off the site, and one O atom has moved 1.3 Å off its site.", "The defect's own relaxation in HSE06 gained 0.33 eV at +3, 0.04 eV at +2, 0.03 eV at +1, 0.03 eV at 0 and 0.01 eV at −1.", "The following capture's numbers are only for information, and aren't settled, since one of its two states isn't counted as stable. At a charge of 0 the defect can capture an electron from the conduction-band bottom, which frees 2.22 eV. The atoms then move, by 2.3 amu^½ Å in mass-weighted distance, and give 1.40 eV to phonons, so the emission peaks at 0.82 eV. Of that relaxation, 0.28 eV is the correction for the cell's size, mostly for the ions' polarisation beyond it. The motion and its forces are only those within the cell. By the forces that set off that motion, the phonons' mean energy is 76 meV, and so the Huang–Rhys factor is 19. That makes the band 0.77 eV wide at half its height in the cold, and 0.81 eV at 300 K. The two states' parabolas cross 0.12 eV up, which is the classical barrier to capture without light. Any error in HSE06's gap passes into these energies. This capture is at the level (0/−1), 1.33 eV above the valence-band top and 2.22 eV below the conduction-band bottom. That isn't among the levels above, since the state at a charge of 0 misses being stable by 0.13 eV where it comes nearest. In that state, with one unpaired electron and 68% of the atoms' spin on one O, it has 4 O at 1.78 to 1.99 Å, where Mo had 4 O at 1.65 to 1.93 Å.", "The remaining notes are on the crystal's structure and ground state.", "The crystal lies 24 meV per atom above another structure of this formula, in space group P2_1/c."]}, "run_times": {"this_property": ["Our DFT code, r²SCAN single point, 2 runs (8 atoms): 6 s (90 k-points) and 10 s (384 k-points) on 4 vCPUs (AMD EPYC).", "Our DFT code, r²SCAN single point with band energies, 4 runs (8 atoms): from 7 s (90 k-points, bands at 32 k-points) to 10 s (192 k-points, bands at 4 k-points) on 4 vCPUs (AMD EPYC), summing to 33 s.", "Our DFT code, HSE06 single point with band energies (8 atoms, 90 k-points, bands at 7 k-points): 35 s on 16 vCPUs (AMD EPYC).", "Our DFT code, r²SCAN DFPT Γ-point phonons, permittivity and Born charges with their ground state (8 atoms, 90 k-points, further k-points of its own for the field's response): 23 s on 4 vCPUs (Intel Xeon 6975P-C).", "pydefect, finite-size charge corrections, 34 runs: 2 to 3 s each on 4 vCPUs (AMD EPYC), summing to 76 s.", "Its runs, timed or not, include those on the perfect crystal, and the semilocal search for the defect's structures."]}}